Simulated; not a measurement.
{"formula": "C16H12Br2CuN8", "space_group": "P-1", "property": "effective masses", "method": {"name": "r²SCAN+rVV10 without spin–orbit coupling or phonons, as the bare bands' conductivity masses, averaged over each edge's carriers at 300 K", "program": "The DFT code and BoltzTraP2 26.3.1"}, "notes": ["A carrier's mass is the harmonic mean over directions.", "The distance to the next band is the least at one k-point, among the states within 0.1 eV of the edge.", "A density-of-states mass is that of one band with both spins which would hold as many carriers.", "The moments are held in their order, which a real crystal may have lost at 300 K. Another order, even of nearly the same energy, can halve or double a heavy mass.", "Values are capped at 50 mₑ. A heavier mass is only rough, and the interpolation's noise can make it far too light.", "Coordinates of k are in the reciprocal axes of the conventional cell.", "The remaining notes are on the crystal's structure and ground state.", "Without a U, the gap in r²SCAN+rVV10 of a compound with moments on an open d shell can be several times too narrow.", "r²SCAN+rVV10 can choose the wrong magnetic order, or give one to a crystal that really has none."], "caution": "Some of these results are doubtful; see the notes after them.", "structure": {"cell": {"a": 7.628, "b": 8.082, "c": 8.774, "alpha": 115.64, "beta": 105.42, "gamma": 101.81}, "sites": [["Cu", "1a", 0, 0, 0], ["C", "2i", 0.0987, 0.3045, 0.691], ["C", "2i", 0.221, 0.4021, 0.3604], ["C", "2i", 0.2316, 0.4781, 0.5413], ["C", "2i", 0.2551, 0.2746, 0.8018], ["C", "2i", 0.3085, 0.5257, 0.3075], ["C", "2i", 0.3227, 0.6782, 0.6762], ["C", "2i", 0.3998, 0.7238, 0.4407], ["C", "2i", 0.4049, 0.7991, 0.6208], ["N", "2i", 0.0698, 0.1527, 0.3768], ["N", "2i", 0.1182, 0.202, 0.2668], ["N", "2i", 0.1358, 0.3161, 0.5416], ["N", "2i", 0.3776, 0.2515, 0.891], ["H", "2i", 0.038, 0.8181, 0.3665], ["H", "2i", 0.0831, 0.4411, 0.7802], ["H", "2i", 0.3043, 0.469, 0.1696], ["H", "2i", 0.3303, 0.7348, 0.8156], ["H", "2i", 0.4687, 0.8247, 0.4048], ["H", "2i", 0.4786, 0.9557, 0.72], ["Br", "2i", 0.1397, 0.7831, 0.0615]], "relaxed_in": "r²SCAN+rVV10", "starting_structure": "a measured one from the Crystallography Open Database"}, "values": {"electron_mass_mₑ": 8.0, "electron_masses_by_direction_mₑ": {"at 11° from b": 4.1, "at 15° from c": 7.8, "normal to the bc plane": "over 50"}, "electron_density_of_states_mass_mₑ": 5.3, "effective_density_of_conduction_states_at_300_K_per_cm3": 3e+20, "conduction_bottom_at": "Γ", "distance_to_the_next_conduction_band_of_its_spin_eV": 1.23, "distance_to_the_conduction_bottom_of_the_other_spin_eV": 1.26, "hole_mass_mₑ": 9.8, "hole_masses_by_direction_mₑ": {"at 6° from b": 3.9, "at 19° from c": 23, "at 2° from the normal to the bc plane": "over 50"}, "hole_density_of_states_mass_mₑ": 7.2, "effective_density_of_valence_states_at_300_K_per_cm3": 4.9e+20, "valence_top_at": "zone-boundary point k = (0.5, −0.5, 0)", "distance_to_the_next_valence_band_of_its_spin_eV": 0.46, "distance_to_the_valence_top_of_the_other_spin_eV": 0.48}, "ground_state": {"method": "r²SCAN+rVV10", "program": "dft", "energy_above_hull_meV_per_atom": 325, "magnetic_order": "ferromagnetic", "kind_of_order_is_decided_in_this_method": false}, "notes_on_the_results": {"notes": ["Electrons, whose edge lies at Γ: 4.08 mₑ at 11° from b, 7.83 at 15° from c and 880 normal to the bc plane, with a harmonic mean of 8.02. Their density-of-states mass, that of one band with both spins which would hold as many carriers as all their valleys do, is 5.28 mₑ. At the edge's own wavevector, the next band of its spin lies 1.46 eV higher. Among the states within 0.1 eV of the edge, that vertical distance falls to about 1.23 eV. The other spin's edge lies about 1.26 eV higher.", "Holes, whose edge lies at the zone-boundary point k = (0.5, −0.5, 0): 3.85 mₑ at 6° from b, 23.1 at 19° from c and 320 at 2° from the normal to the bc plane, with a harmonic mean of 9.80. Their density-of-states mass, that of one band with both spins which would hold as many carriers as all their valleys do, is 7.22 mₑ. At the edge's own wavevector, the next band of its spin lies 0.60 eV lower. Among the states within 0.1 eV of the edge, that vertical distance falls to about 0.46 eV. The other spin's edge lies about 0.48 eV lower.", "The gap of these bands, 1.26 eV, is well under HSE06's, 2.90, but HSE06 can overstate the gaps of such compounds, so either may be the nearer.", "The remaining notes are on the crystal's structure and ground state.", "The magnetic order is undecided, since the lowest states are too close to rank with confidence. The spins lie 7.6 Å or more apart and hardly couple, so they would be paramagnetic at all but the lowest temperatures.", "The gap depends on the order: in r²SCAN+rVV10 and on the same k-points, another state, with opposed spins and no net moment, has a gap that is 0.09 eV wider."], "on_the_method": {"known_error": "We have no test on magnets or on crystals of molecules or on bands as narrow as its electrons' and holes', whose masses depend strongly on the functional, and whose real carriers often hop as small polarons."}}, "run_times": {"this_property": ["r²SCAN+rVV10 single point with band energies, 4 runs (39 atoms, 120 k-points, spin-polarised): from 66 s (bands at 298 k-points) to 81 s (bands at 320 k-points) on 16 vCPUs, summing to 4.9 min.", "BoltzTraP2, band interpolation and Boltzmann transport (39 atoms, 3 bands, 334 irreducible k-points): 3 s on 4 vCPUs (AMD EPYC).", "Together these used 79 vCPU-minutes."]}}